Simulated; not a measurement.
{"formula": "Y2PdGa", "space_group": "P2_1/m", "property": "surface energy and work function", "of": {"face": "(0 0 1)", "termination": "Y, with Pd at 0.92 Å beneath it as cut"}, "method": {"name": "r²SCAN on a slab", "program": "dft", "known_error": "In our r²SCAN tests, work functions were 0.2 eV too low on average and up to 0.7 (37 faces of 16 crystals), and five elements' mean surface energies within 21% of measurement; compounds' are untested."}, "notes": ["The surface stress is rough: in our test on one face of a metal, it went from 0.8 to 1.9 N/m with the mesh and the thickness.", "The cut breaks 15.1 Y–Pd (2.96 Å), 7.5 Y–Ga (3.04 Å) and 7.5 Y–Y (3.66 Å) bonds per nm², for the two new faces together.", "The slab is bare and stoichiometric. A learned potential (PET-OMat) chose its cut and starting positions, from which r²SCAN relaxed it. A reconstruction may have been missed, and no other thickness was tried."], "values": {"surface_energy_J_per_m2": 1.33, "work_function_eV": 2.73, "tensile_surface_stress_averaged_over_directions_N_per_m": 1.3, "outer_atoms_move_out_from_slab_middle_A": {"Y": -0.23}}, "structure": {"cell": {"a": 5.924, "b": 4.481, "c": 7.485, "beta": 111.75}, "sites": [["Y", "2e", 0.1803, 0.25, 0.4142], ["Y", "2e", 0.7176, 0.25, 0.927], ["Pd", "2e", 0.1597, 0.25, 0.7946], ["Ga", "2e", 0.6208, 0.25, 0.2979]], "relaxed_in": "r²SCAN", "starting_structure": "a calculated one from the Alexandria database", "slab": {"atoms": 16, "thickness_A": 13.9, "surface_cell": {"a": 4.48, "b": 5.92, "gamma": 90.0}}}, "ground_state": {"method": "r²SCAN", "program": "dft", "energy_above_hull_meV_per_atom": 45, "magnetic_order": "none"}, "notes_on_the_results": {"notes": ["Another cut of this face gives 1.26 J/m²."]}, "run_times": {"this_property": ["The learned potential PET-OMat, first guess at the structure, which DFT may not use (8 atoms): 8 s on 4 vCPUs (AMD EPYC).", "The learned potential PET-OMat, screening and relaxations of candidate slabs, 3 runs (at most 112 atoms): from 29 s (1 face) to 5.4 min (14 faces) on 16 vCPUs (AMD EPYC), summing to 6.7 min.", "r²SCAN relaxation in a fixed cell, 5 runs (cell with vacuum, 5 steps): from 19 s (16 atoms, 63 k-points) to 33 s (24 atoms, 45 k-points) on 16 vCPUs, summing to 2.0 min.", "r²SCAN single point, 8 runs: from 13 s (16 atoms, 130 k-points, cell with vacuum) to 68 s (24 atoms, 104 k-points, cell with vacuum) on 16 vCPUs, summing to 5.0 min.", "Together these used 3.7 vCPU-hours.", "These runs were for 5 cuts of its faces together."]}}